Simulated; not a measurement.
{"formula": "HfZr2N", "space_group": "R-3m", "property": "relaxed structure and formation energy", "method": {"name": "r²SCAN", "program": "dft", "known_error": "On compounds other than oxides and halides in our tests, it missed measured formation enthalpies by 0.06 eV per atom and volumes by 1.6% on average. Its competing phases and elements may have used any of our builds. Put on one zero, their energies agreed within 0.13 meV per atom in nine of ten, but about one magnetic run in fifty ended in another state."}, "notes": ["A learned potential took the relaxation's first steps, and DFT finished it. No distortion of lower symmetry was looked for, except any that an order of spins or orbitals brings, so the crystal may be unstable against one.", "The values with spin–orbit coupling rest on a further run, with no atom moved. All the others leave it out.", "The hull is built from a list of measured and predicted phases of these elements, in the same method. Most of those were relaxed by a learned potential and then loosely by DFT, which in a few left the potential's cell as it was.", "In our tests the cohesive energies of 22 transition metals missed by 0.4 eV per atom on average, and a compound carries its elements' errors in proportion.", "The states at the Fermi level are averaged over about 0.1 eV.", "The formation energy is relative to hcp Hf, ω-Zr (lower in r²SCAN than its usual form) and N₂ molecules."], "values": {"formation_energy_eV_per_atom": -0.962, "energy_above_hull_meV_per_atom": 83, "cohesive_energy_eV_per_atom": 6.59, "band_gap_eV": 0.0, "states_at_fermi_level_per_eV_per_atom": 0.91, "unenhanced_sommerfeld_coefficient_mJ_per_K2_per_mol_of_atoms": 2.15, "density_g_per_cm3": 8.72, "volume_Å3_per_atom": 17.86, "magnetic_order": "none", "formation_energy_with_spin_orbit_eV_per_atom": -0.965, "band_gap_with_spin_orbit_eV": 0.0, "states_at_fermi_level_with_spin_orbit_per_eV_per_atom": 0.92, "dimensions_of_bonding": 3, "is_polar": false, "nearest_neighbours_Å": {"Zr–N": 2.28, "Hf–Zr": 3.22}, "neighbours": {"Hf": "6 Zr at 3.22 Å and 6 Hf at 3.24 Å [cuboctahedron]", "Zr": "3 N at 2.28 Å, 3 Hf at 3.22 Å and 9 Zr (3 at 3.22 and 6 at 3.24 Å)", "N": "6 Zr at 2.28 Å [NZr₆ octahedron]"}, "lowest_mixture_of_other_formulas": [{"formula": "Zr2N", "space_group": "P4_2/mnm", "share_of_atoms": 0.562, "formation_energy_eV_per_atom": -1.38, "structure_is_from": "the Materials Project"}, {"formula": "Hf3N", "space_group": "P6_322", "share_of_atoms": 0.25, "formation_energy_eV_per_atom": -1.051, "structure_is_from": "Alexandria"}, {"formula": "HfZr2", "space_group": "P6/mmm", "share_of_atoms": 0.188, "formation_energy_eV_per_atom": -0.03, "structure_is_from": "OQMD"}], "energy_above_that_mixture_meV_per_atom": 83}, "structure": {"cell": {"a": 3.236, "c": 23.628}, "sites": [["Hf", "3a", 0, 0, 0], ["Zr", "6c", 0, 0, 0.2222], ["N", "3b", 0, 0, 0.5]], "relaxed_in": "r²SCAN", "before_relaxation": {"source": "a calculated one from the Alexandria database", "space_group": "R-3m", "cell": {"a": 3.246, "c": 23.734}, "sites": [["Hf", "3a", 0, 0, 0], ["Zr", "6c", 0, 0, 0.2222], ["N", "3b", 0, 0, 0.5]]}}, "notes_on_the_results": {"notes": ["Through its 3 N, Zr shares edges with 3 Zr, and corners with 9 Zr (Zr–N–Zr 90 to 180°). That count leaves out Hf.", "Another structure of this formula, one from Alexandria in space group Cmc2_1, lies 67 meV per atom below the crystal. That structure has a formation energy of −1.029 eV per atom and 17.9 Å³ per atom, and is listed with 8 atoms in its primitive cell. On its own mesh of k-points, that structure's gap is zero in r²SCAN.", "No lower state came from starting with parallel or opposed spins."]}, "run_times": {"relaxation_and_ground_state": ["The learned potential PET-MAD, first guess at the structure, which DFT may not use (4 atoms): 11 s on 4 vCPUs (AMD EPYC).", "r²SCAN single point, 11 runs: from 8 s (4 atoms, 121 k-points, spin-polarised) to 29 s (8 atoms, 289 k-points, spin-polarised, light settings) on 4 vCPUs (Intel Xeon), summing to 2.9 min.", "r²SCAN single point, 4 runs (8 atoms, 392 k-points, spin-polarised, light settings): 9 to 12 s each on 16 vCPUs, summing to 41 s.", "r²SCAN relaxation (4 atoms, 675 k-points, 5 steps): 14 s on 4 vCPUs (Intel Xeon).", "r²SCAN relaxation (4 atoms, 3,267 k-points, 5 steps): 9 s on 16 vCPUs (AMD EPYC).", "r²SCAN single point with band energies (4 atoms, 722 k-points, bands at 319 k-points): 25 s on 4 vCPUs (Intel Xeon).", "r²SCAN single point with density of states (4 atoms, 2,700 k-points): 30 s on 4 vCPUs (Intel Xeon).", "r²SCAN+SOC single point with density of states (4 atoms, 2,700 k-points): 15 s on 16 vCPUs (AMD EPYC).", "Together these used 34 vCPU-minutes."]}}